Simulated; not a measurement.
{"formula": "FrTiVF6", "space_group": "Imma", "property": "band gap", "method": {"name": "HSE06, without phonons or spin–orbit coupling, but for the values that name the coupling", "program": "dft", "known_error": "In our tests on 44 magnetic insulators of 3d metals, HSE06 missed the measured gap, mostly an edge of absorption, by 0.7 eV on average, and was usually too wide."}, "notes": ["The least direct gap is taken within one spin.", "HSE06 can hold up moments and open a false gap in a compound that is really a metal, as many with one d electron or a mixed valence are.", "That is with the moments along c, and is only an estimate, since a magnet's band edges may be other states in the two methods.", "Coordinates of k are in the reciprocal axes of the conventional cell.", "The remaining notes are on the crystal's structure and ground state.", "Nearly all the compounds of Fr from which the hull is built are copies of like elements' compounds, so a missing competing phase is likelier than usual.", "r²SCAN+U can choose the wrong magnetic order, or give one to a crystal that really has none."], "values": {"band_gap_eV": 1.7, "gap_type": "indirect", "valence_top_at": "zone-boundary point k = (0, 0, 1)", "conduction_bottom_at": "Γ", "least_direct_gap_eV": 1.76, "least_direct_gap_at": "zone-boundary point k = (0, 0, 1)", "band_gap_with_spin_orbit_eV": 1.7, "sizes_of_the_largest_moments_within_atomic_spheres_μB": {"V": 2.25, "Ti": 0.74}}, "structure": {"cell": {"a": 7.581, "b": 7.526, "c": 10.549}, "sites": [["Fr", "4e", 0, 0.25, 0.6203], ["Ti", "4a", 0, 0, 0], ["V", "4c", 0.25, 0.25, 0.25], ["F", "4e", 0, 0.25, 0.3252], ["F", "4e", 0, 0.25, 0.9311], ["F", "16j", 0.1892, 0.0495, 0.1216]], "relaxed_in": "r²SCAN+U (U = 1.4 eV on Ti and 1 eV on V)", "starting_structure": "a guess, made by putting other elements into another crystal's structure, with its cell estimated from like compounds, by learned potentials and a fit to DFT's volumes"}, "ground_state": {"method": "r²SCAN+U", "program": "dft", "energy_above_hull_meV_per_atom": 0, "band_gap_eV": 0.64, "band_gap_with_spin_orbit_eV": 0.64, "magnetic_order": "ferromagnetic"}, "notes_on_the_results": {"notes": ["Both edges belong to the majority spin.", "Spin–orbit coupling doesn't change the gap in r²SCAN+U on this structure, and so is taken not to change HSE06's."]}, "run_times": {"this_property": ["HSE06 single point with band energies (18 atoms, 3×3×3 k-mesh, bands at 5 k-points, spin-polarised): 52 s on 32 vCPUs (Intel Xeon)."]}}